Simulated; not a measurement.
{"material": "Al0.67Sc0.33N with La on 8.33% of the cation sites, stress-free", "wanted": "its permittivity, stiffness and piezoelectric constants", "series": ["Wurtzites with 4 La on cation sites, in a cell of 48 formula units, stress-free: the host changes", "Al0.67Sc0.33N with 4 X on cation sites, in a cell of 48 formula units, stress-free: the element X changes", "Al0.67Sc0.33N with n La on cation sites, in a cell of 48 formula units, stress-free: the number n changes"], "method": "Plane-wave PAW DFT in our DFT code, at 0 K, in a neutral periodic cell of 48 formula units, Al28Sc16La4N48, with a smooth cutoff centred at 570 eV (510 in HSE06). Structures were searched with the learned potential PET-MAD, and relaxed on the forces of r²SCAN+rVV10. The cations are in one fixed quasi-random arrangement. The cell's a and c are relaxed, and it keeps its hexagonal shape. Values in r²SCAN, PBEsol, LDA and HSE06 are each relaxed again in that functional, on its own lattice. Gaps are between the last filled and the first empty level on four k-points that include Γ, after a search for lower electronic states. Optical permittivities and Born charges are by perturbation theory, on k-points that our DFT code refines. The ions' harmonic response, the stiffness and the Berry phases are by finite differences on the k-point (¼, ¼, ¼), and in HSE06 on those four points.", "definitions": "Permittivities are relative and at fixed strain, stiffnesses are at fixed field, and piezoelectric constants are the proper ones. All are those of one domain, with no part from moving walls, hopping defects or a change of phase. Axis 3 is c, from a cation to the anion that it bonds along c, and the tensors are averaged about it. d33f = e33/C33 and e31f = e31 − e33·C13/C33 are a clamped film's, kt² = e33²/(e33² + ε₀·ε33·C33), and the sound speed is the longitudinal one at open circuit. The effective polar frequency is that at which one vibration with all the Born charges' strength would give the ions' part of the permittivity. The shifts are means along axis 3, for a field or a strain along it, and linearity is tested only there. Coordinations are Hoppe's effective ones.", "known_errors": ["Mean errors of r²SCAN+rVV10 against measurements at room temperature, with marks that were set beforehand: undoped wurtzites' stiffness, 5% on 15 values (mark 10%); undoped wurtzites' piezoelectric constants, 17% on 6 values (mark 20%); undoped wurtzites' static permittivity, 8% on 5 values (mark 15%); AlScN's stiffness, 5% on 14 values (mark 10%) and 8% on 6 changes with doping (mark 50%); AlScN's piezoelectric constants e, 10% on 11 values (mark 20%) and 22% on 2 changes with doping (mark 50%); AlScN's piezoelectric constants d, 13% on 7 values (mark 30%); d33 in wurtzite alloys other than AlScN, 57% on 4 values (mark 30%), which misses; their gain in d33, 37% on 6 changes with doping (mark 50%); AlN alloys' coupling, 36% on 7 values (mark 30%) and 65% on 2 changes with doping (mark 50%), which misses; AlN alloys' sound speed, 6% on 5 values (mark 7%) and 20% on 3 changes with doping (mark 50%); AlN alloys' static permittivity, 19% on 8 values (mark 20%); wurtzites' optical permittivity, 12% on 11 values (mark 10%) and 37% on 5 changes with doping (mark 50%), which misses.", "For AlN and its alloys alone, the sizes were off by these amounts: static permittivity −35 to +15% (9 values); constants e −13 to +24% (14 values); constants d −22 to +28% (9 values); coupling −4 to +94% (7 values); stiffness −16 to +14% (19 values); optical permittivity −6 to −3% (3 values).", "Most alloys' measured values are films' or resonators', and laboratories differ by up to about half, so that error may not all be the method's. Strained films, GaN's piezoelectric constants and hosts other than AlN, GaN and ZnO weren't checked against measurements.", "Against denser k-meshes, in three alloys, the semilocal permittivities, stiffnesses and e33 moved by 0.2% at most, and the shears' e by under 2%.", "In 8 polar cells VASP, along our DFT code's patterns of shifts, differed on average by 12.6% in the ions' part of ε33, 1.2% in e33 and 0.3% in C33.", "In 12 nitride alloys, the standard deviation between two or three quasi-random arrangements was 0 to 8% in e33, 1 to 12% in d33f and 0 to 5% in ε33."], "phases": {"wurtzite": {"static_permittivity_33": {"r²SCAN+rVV10": 15.11, "r²SCAN": 15.14, "PBEsol": 16.21, "LDA": 16.01, "HSE06": 14.72}, "static_permittivity_11": {"r²SCAN+rVV10": 11.27, "r²SCAN": 11.3, "PBEsol": 11.91, "LDA": 11.76, "HSE06": 10.89}, "optical_permittivity_33": {"r²SCAN+rVV10": 5.58, "r²SCAN": 5.55, "PBEsol": 6.15, "LDA": 6.11, "HSE06": 5.25}, "optical_permittivity_11": {"r²SCAN+rVV10": 5.46, "r²SCAN": 5.43, "PBEsol": 5.98, "LDA": 5.96, "HSE06": 5.13}, "e33_C_per_m2": {"r²SCAN+rVV10": 2.4, "r²SCAN": 2.32, "PBEsol": 2.55, "LDA": 2.65, "HSE06": 2.38}, "e31_C_per_m2": {"r²SCAN+rVV10": -0.63, "r²SCAN": -0.6, "PBEsol": -0.65, "LDA": -0.68, "HSE06": -0.62}, "e15_C_per_m2": {"r²SCAN+rVV10": -0.43, "r²SCAN": -0.41, "PBEsol": -0.44, "LDA": -0.46, "HSE06": -0.4}, "d33_pm_per_V": {"r²SCAN+rVV10": 20.1, "r²SCAN": 19.1, "PBEsol": 25.3, "LDA": 25.7, "HSE06": 20.2}, "d31_pm_per_V": {"r²SCAN+rVV10": -7.8, "r²SCAN": -7.4, "PBEsol": -9.8, "LDA": -10.0, "HSE06": -7.8}, "d15_pm_per_V": {"r²SCAN+rVV10": -5.4, "r²SCAN": -5.0, "PBEsol": -5.7, "LDA": -5.8, "HSE06": -4.8}, "d33f_pm_per_V": {"r²SCAN+rVV10": 11.23, "r²SCAN": 10.92, "PBEsol": 13.16, "LDA": 13.09, "HSE06": 11.29}, "e31f_C_per_m2": {"r²SCAN+rVV10": -1.99, "r²SCAN": -1.9, "PBEsol": -2.23, "LDA": -2.35, "HSE06": -1.99}, "thickness_coupling_kt2_percent": {"r²SCAN+rVV10": 16.7, "r²SCAN": 15.9, "PBEsol": 18.9, "LDA": 19.7, "HSE06": 17.1}, "C33_GPa": {"r²SCAN+rVV10": 213, "r²SCAN": 213, "PBEsol": 193, "LDA": 203, "HSE06": 211}, "C11_GPa": {"r²SCAN+rVV10": 254, "r²SCAN": 254, "PBEsol": 241, "LDA": 251, "HSE06": 258}, "C12_GPa": {"r²SCAN+rVV10": 139, "r²SCAN": 135, "PBEsol": 135, "LDA": 143, "HSE06": 136}, "C13_GPa": {"r²SCAN+rVV10": 121, "r²SCAN": 118, "PBEsol": 120, "LDA": 128, "HSE06": 121}, "C44_GPa": {"r²SCAN+rVV10": 81, "r²SCAN": 81, "PBEsol": 77, "LDA": 79, "HSE06": 84}, "sound_speed_along_c_km_per_s": {"r²SCAN+rVV10": 8.19, "r²SCAN": 8.16, "PBEsol": 7.89, "LDA": 8.01, "HSE06": 8.17}, "gap_eV": {"r²SCAN+rVV10": 2.98, "r²SCAN": 3.0, "PBEsol": 2.53, "LDA": 2.55, "HSE06": 3.81}, "lattice_constants_A": {"r²SCAN+rVV10": [3.329, 5.098], "r²SCAN": [3.334, 5.114], "PBEsol": [3.333, 5.075], "LDA": [3.308, 5.025], "HSE06": [3.332, 5.097]}, "what_explains_them_in_r²SCAN+rVV10": {"c_over_a": 1.531, "mean_u": 0.3964, "least_and_most_buckling_of_a_column_A": [0.2, 0.69], "volume_per_cation_site_A3": 24.47, "density_g_per_cm3": 3.821, "by_element": {"Al": {"coordination": 4.0, "bond_A": 1.918, "bader_charge_e": 2.49, "born_charge_11_33_e": [2.67, 2.74], "shift_against_N_pm_per_MV_per_cm": 0.31, "shift_against_N_pm_per_percent_of_strain": 1.02}, "Sc": {"coordination": 4.0, "bond_A": 2.095, "bader_charge_e": 1.87, "born_charge_11_33_e": [3.05, 3.33], "shift_against_N_pm_per_MV_per_cm": 0.55, "shift_against_N_pm_per_percent_of_strain": 2.21}, "La": {"coordination": 4.0, "bond_A": 2.339, "bader_charge_e": 1.79, "born_charge_11_33_e": [3.83, 3.77], "shift_against_N_pm_per_MV_per_cm": 0.45, "shift_against_N_pm_per_percent_of_strain": 1.42}, "N": {"coordination": 3.6, "bond_A": 1.971, "bader_charge_e": -2.22, "born_charge_11_33_e": [-2.9, -3.02]}}, "largest_shear_stress_that_the_held_shape_leaves_GPa": 0.9, "effective_polar_frequency_11_33_per_cm": [539, 439], "ions'_part_of_the_permittivity_33": {"linear": 9.53, "between fields of ±1 MV/cm": 9.51}, "with_the_ions_clamped": {"e33_C_per_m2": -0.56, "C33_GPa": 348}, "ions'_part_of_e33_C_per_m2": {"linear": 2.96, "between strains of ±0.5%": 2.96}}}}, "changes": {"from": "AlN with Sc on 33.3% of the cation sites, stress-free", "the wurtzite phase's static permittivity along c": {"r²SCAN+rVV10": 2.18, "r²SCAN": 2.25, "PBEsol": 2.3, "LDA": 2.25, "HSE06": 1.94, "methods_agree_on_the_sign": "yes"}, "the wurtzite phase's e33, in C/m²": {"r²SCAN+rVV10": -0.12, "r²SCAN": -0.09, "PBEsol": -0.14, "LDA": -0.2, "HSE06": -0.15, "methods_agree_on_the_sign": "yes"}, "the wurtzite phase's d33 with its plane clamped, in pm/V": {"r²SCAN+rVV10": -0.83, "r²SCAN": -0.4, "PBEsol": -1.36, "LDA": -2.2, "HSE06": -0.88, "methods_agree_on_the_sign": "yes"}, "the wurtzite phase's thickness coupling kt², in %": {"r²SCAN+rVV10": -4.3, "r²SCAN": -3.4, "PBEsol": -5.1, "LDA": -6.7, "HSE06": -4.3, "methods_agree_on_the_sign": "yes"}, "the wurtzite phase's C33, in GPa": {"r²SCAN+rVV10": 4, "r²SCAN": 0, "PBEsol": 8, "LDA": 16, "HSE06": 3, "methods_agree_on_the_sign": "too close to tell"}}, "r²SCAN+rVV10_structure_of_the_wurtzite_phase": {"cell_A": [[9.988, 0.0, 0.0], [0.0, 11.533, 0.0], [0.0, 0.0, 10.197]], "fractional_positions": {"Al": "0.9977 0.0088 0.0000; 0.1616 0.2368 0.0161; 0.9968 0.1523 0.2538; 0.9942 0.9987 0.4990; 0.1553 0.2420 0.4967; 0.9969 0.1453 0.7482; 0.1639 0.9300 0.2509; 0.9976 0.4980 0.5139; 0.9959 0.6731 0.7513; 0.1613 0.9220 0.7512; 0.3374 0.1689 0.2632; 0.5091 0.4069 0.2736; 0.5106 0.2425 0.5009; 0.3332 0.4925 0.0264; 0.4988 0.7645 0.9992; 0.5090 0.9248 0.2553; 0.5092 0.7581 0.5019; 0.4986 0.9155 0.7432; 0.8365 0.2361 0.0123; 0.6652 0.1614 0.2561; 0.6714 0.9967 0.5022; 0.8342 0.2313 0.4991; 0.6713 0.1513 0.7443; 0.8256 0.9289 0.2520; 0.6736 0.5065 0.5017; 0.8330 0.7556 0.5199; 0.6661 0.6861 0.7403; 0.8358 0.9244 0.7454", "Sc": "0.1666 0.3997 0.2421; 0.9994 0.4959 0.0131; 0.1688 0.7588 0.9731; 0.1692 0.7559 0.5208; 0.3235 0.0012 0.0103; 0.4921 0.2505 0.9916; 0.3342 0.9959 0.4761; 0.3318 0.1515 0.7321; 0.5000 0.4173 0.7149; 0.3426 0.6820 0.2285; 0.3343 0.5052 0.4704; 0.3526 0.6701 0.7560; 0.6637 0.0033 0.9908; 0.8305 0.4020 0.2576; 0.8293 0.7695 0.9790; 0.6632 0.6800 0.2611", "La": "0.1834 0.4047 0.7626; 0.0012 0.6900 0.2564; 0.8282 0.3957 0.7468; 0.6458 0.5119 0.9987", "N": "0.9954 0.9973 0.1904; 0.1648 0.2193 0.2012; 0.9961 0.1580 0.4381; 0.1504 0.4066 0.4583; 0.0004 0.9898 0.6854; 0.1482 0.2187 0.6782; 0.0001 0.1688 0.9421; 0.1761 0.4032 0.0078; 0.9965 0.4938 0.2123; 0.1869 0.7854 0.1732; 0.9910 0.6648 0.4867; 0.1460 0.9191 0.4344; 0.0039 0.5174 0.7025; 0.1640 0.7567 0.7295; 0.9941 0.6662 0.9442; 0.1509 0.9364 0.9338; 0.3393 0.0065 0.2268; 0.5026 0.2494 0.2074; 0.3352 0.1808 0.4511; 0.5184 0.4069 0.4626; 0.3302 0.9783 0.6843; 0.5176 0.2341 0.6868; 0.3164 0.1682 0.9403; 0.4576 0.4133 0.9206; 0.3531 0.4910 0.2184; 0.5072 0.7755 0.1825; 0.3464 0.6880 0.4393; 0.5213 0.9132 0.4396; 0.3422 0.5169 0.6666; 0.5122 0.7640 0.6839; 0.3504 0.6537 0.9722; 0.4856 0.9151 0.9302; 0.6635 0.0069 0.1987; 0.8328 0.2236 0.1987; 0.6679 0.1586 0.4429; 0.8337 0.4075 0.4756; 0.6641 0.9926 0.6937; 0.8358 0.2028 0.6791; 0.6763 0.1749 0.9315; 0.8370 0.3956 0.9860; 0.6583 0.4991 0.2325; 0.8114 0.7792 0.1818; 0.6748 0.6736 0.4638; 0.8335 0.9162 0.4453; 0.6584 0.5277 0.6937; 0.8348 0.7616 0.7071; 0.6505 0.7000 0.9243; 0.8443 0.9413 0.9287"}}, "run_times": ["one phase's search with PET-MAD, and its r²SCAN+rVV10 relaxations in our DFT code, 2 runs (96 atoms): 187 to 285 s each on 8 vCPUs (AMD EPYC).", "r²SCAN+rVV10 relaxations and responses to fields and strains, for 1 phase, in our DFT code (96 atoms): 1,325 s on 16 vCPUs (AMD EPYC).", "the phases relaxed again in r²SCAN, in our DFT code, with steps from PET-MAD (96 atoms): 65 s on 8 vCPUs (AMD EPYC).", "r²SCAN relaxations and responses to fields and strains, for 1 phase, in our DFT code (96 atoms): 532 s on 16 vCPUs (AMD EPYC).", "the phases relaxed again in PBEsol, in our DFT code, with steps from PET-MAD (96 atoms): 66 s on 8 vCPUs (AMD EPYC).", "PBEsol relaxations and responses to fields and strains, for 1 phase, in our DFT code (96 atoms): 560 s on 16 vCPUs (AMD EPYC).", "the phases relaxed again in LDA, in our DFT code, with steps from PET-MAD (96 atoms): 65 s on 8 vCPUs (AMD EPYC).", "LDA relaxations and responses to fields and strains, for 1 phase, in our DFT code (96 atoms): 400 s on 16 vCPUs (AMD EPYC).", "HSE06 relaxations and responses to fields and strains, for 1 phase, in our DFT code (96 atoms): 176 s on one H200."]}